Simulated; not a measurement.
{"formula": "CaLaON", "space_group": "R3m", "property": "relaxed structure and formation energy", "method": {"name": "r²SCAN", "program": "dft", "known_error": "On compounds other than oxides and halides in our tests, it missed measured formation enthalpies by 0.06 eV per atom and volumes by 1.6% on average. Its competing phases and elements may have used any of our builds. Put on one zero, their energies agreed within 0.13 meV per atom in nine of ten, but about one magnetic run in fifty ended in another state."}, "notes": ["A learned potential took the relaxation's first steps, and DFT finished it. No distortion of lower symmetry was looked for, except any that an order of spins or orbitals brings, so the crystal may be unstable against one.", "The hull is built from a list of measured and predicted phases of these elements, in the same method. Most of those were relaxed by a learned potential and then loosely by DFT, which in a few left the potential's cell as it was.", "Our list of phases has no other structure of this formula, so none was compared.", "The gap in r²SCAN is typically 20 to 30% too narrow, by our tests."], "structure": {"cell": {"a": 3.627, "c": 17.436}, "sites": [["Ca", "3a", 0, 0, 0], ["La", "3a", 0, 0, 0.4957], ["O", "3a", 0, 0, 0.2551], ["N", "3a", 0, 0, 0.7559]], "relaxed_in": "r²SCAN", "before_relaxation": {"source": "a calculated one from the Alexandria database", "space_group": "R3m", "cell": {"a": 3.642, "c": 17.526}, "sites": [["Ca", "3a", 0, 0, 0], ["La", "3a", 0, 0, 0.4955], ["O", "3a", 0, 0, 0.255], ["N", "3a", 0, 0, 0.7568]]}}, "values": {"formation_energy_eV_per_atom": -2.304, "energy_above_hull_meV_per_atom": 71, "cohesive_energy_eV_per_atom": 5.72, "band_gap_eV": 2.14, "gap_is_direct": false, "least_direct_gap_eV": 2.17, "density_g_per_cm3": 5.24, "volume_Å3_per_atom": 16.56, "magnetic_order": "none", "dimensions_of_bonding": 3, "is_polar": true, "nearest_neighbours_Å": {"La–N": 2.45, "Ca–O": 2.5}, "neighbours": {"Ca": "3 O at 2.50 Å and 3 N at 2.61 Å [CaO₃N₃ octahedron]", "La": "3 N at 2.45 Å and 3 O at 2.65 Å [LaN₃O₃ octahedron, angles 87 to 95°]", "O": "3 Ca at 2.50 Å and 3 La at 2.65 Å", "N": "3 La at 2.45 Å and 3 Ca at 2.61 Å"}, "shortest_distances_of_other_pairs_Å": {"Ca–La": 3.52, "Ca–Ca": 3.63, "La–La": 3.63}, "lowest_mixture_of_other_formulas": [{"formula": "CaO", "space_group": "Fm-3m", "share_of_atoms": 0.5, "formation_energy_eV_per_atom": -3.219, "structure_is_from": "the Materials Project"}, {"formula": "LaN", "space_group": "I4mm", "share_of_atoms": 0.5, "formation_energy_eV_per_atom": -1.531, "structure_is_from": "our own calculations"}], "energy_above_that_mixture_meV_per_atom": 71}, "notes_on_the_results": {"notes": ["Through its 3 O and 3 N, Ca shares edges with 6 Ca and 6 La, and corners with 6 La. Through its 3 O and 3 N, La shares edges with 6 Ca and 6 La, and corners with 6 Ca.", "The formation energy is relative to fcc Ca, double hcp La, O₂ molecules and N₂ molecules.", "The LaN in the mixture lies 12 meV per atom below a measured form, which is in space group Fm-3m (COD 1537959).", "No moments survive from a start with parallel spins.", "The band gap is indirect, from a point near k = (0.31, 0.36, 0.61) to the zone-boundary point k = (0, 0.5, 1). The least direct gap lies at the zone-boundary point k = (0, 0.5, 1). Here k is in the reciprocal axes of the conventional cell."]}, "run_times": {"relaxation_and_ground_state": ["The learned potential PET-MAD, first guess at the structure, which DFT may not use (4 atoms): 13 s on 4 vCPUs (Intel Xeon).", "r²SCAN single point, 2 runs (4 atoms): 7 s (196 k-points, spin-polarised) and 8 s (700 k-points) on 4 vCPUs (AMD EPYC).", "r²SCAN relaxation (4 atoms, 196 k-points, 6 steps): 7 s on 4 vCPUs (AMD EPYC).", "r²SCAN single point with band energies, 2 runs (4 atoms, 196 k-points): 4 s (bands at 14 k-points) and 8 s (bands at 99 k-points) on 4 vCPUs (AMD EPYC).", "Together these used 3.1 vCPU-minutes."]}}